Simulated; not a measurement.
{"formula": "RbYbInTe3", "space_group": "Cmcm", "property": "magnetic ground state among collinear orders", "method": {"name": "r²SCAN+rVV10", "program": "dft", "known_error": "On compounds of Ce, Yb and the actinides in our tests, it told rightly whether a magnet has a net moment or is an antiferromagnet in 29 of 41, and gave moments to 30 of 43 that have no magnetic order. Its competing phases and elements may have used any of our builds. Put on one zero, their energies agreed within 0.13 meV per atom in nine of ten, but about one magnetic run in fifty ended in another state."}, "notes": ["The moments are spins alone, and a site's is that within a sphere whose radius is about 0.4 of its atom's shortest bond.", "The values with spin–orbit coupling rest on a further run, with no atom moved and the spins started along c. All the others leave it out.", "r²SCAN binds trivalent Yb too weakly, by about 0.6 eV for each Yb atom beyond its usual error, and divalent YbCl₂ by 0.4, in our tests against measurement."], "caution": "Some of these results are doubtful; see the notes after them.", "values": {"magnetic_order": "ferromagnetic", "kind_of_order_is_decided_in_this_method": false, "net_moment_μB_per_formula_unit": 0.13, "magnetisation_T": 0.007, "site_moments_μB": {"Yb": 0.14}, "spin_polarisation_at_fermi_level_percent": -84, "with_spin_orbit": {"net_spin_moment_μB_per_formula_unit": 0.09}, "without_it_on_the_same_k_points": {"net_spin_moment_μB_per_formula_unit": 0.11}, "list_of_orders": [{"order": "parallel spins", "energy_meV_per_magnetic_atom": 0}, {"order": "no moments", "energy_meV_per_magnetic_atom": 4.8}]}, "structure": {"cell": {"a": 4.581, "b": 16.053, "c": 11.87}, "sites": [["Rb", "4c", 0, 0.2484, 0.25], ["Yb", "4a", 0, 0, 0], ["In", "4c", 0, 0.5371, 0.25], ["Te", "4c", 0, 0.9288, 0.25], ["Te", "8f", 0, 0.3691, 0.5546]], "relaxed_in": "r²SCAN+rVV10", "starting_structure": "a calculated one from the Open Quantum Materials Database"}, "ground_state": {"method": "r²SCAN+rVV10", "program": "dft", "energy_above_hull_meV_per_atom": 40}, "notes_on_the_results": {"notes": ["By their coarse meshes of k-points, the list's energies can be several meV off.", "The polarisation is averaged over about 0.1 eV, and is negative since it favours the minority spin.", "The magnetic order is undecided, since no order with opposed spins was tried. The values are for parallel spins. DFT often gives a metal weak moments that the real one lacks, so this one's may not be real.", "This is the lowest state found from two collinear starts. The list's distances and energies, per Yb, are from rougher runs with fewer k-points, on the structure relaxed from parallel spins. With the two compared states relaxed and with the full k-points, the best other state lies 8.4 meV per Yb higher.", "r²SCAN puts ytterbium's filled 4f states too high, which often closes a gap, and then makes its magnetic order and spin polarisation unreliable. In that functional the crystal's electrons nearly fill whole bands, so the real one may well be a semiconductor.", "Spin–orbit coupling takes the ground state's density of states at the Fermi level from 0.54 to 2.37 per eV per atom. So large a change may come from a sharp peak, and is then unreliable.", "Its moment on Yb probably comes from its 4f states lying too high, since divalent Yb has none."]}}